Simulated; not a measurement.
{"formula": "Nb3B2", "space_group": "P4/mbm", "property": "core-level binding energy in X-ray photoemission", "of": {"line": "B 1s"}, "method": {"name": "HSE06 without the valence electrons' spin–orbit coupling, with a core electron lifted to the Fermi level on one atom in a supercell of 40 atoms, and the valence electrons relaxed (ΔSCF)", "program": "dft", "known_error": "In our tests without moments, this calculation in HSE06 missed 25 measured lines of B to Ti by 0.45 eV on average, mostly on the low side."}, "notes": ["The energies are the calculation's own, with no measured line to set their scale. In the supercell, the DFT code's search for a lower state of the electrons was off. Satellites, vibrations and surfaces are left out."], "values": {"binding_energy_from_the_fermi_level_eV": 187.18, "counted_from": "the Fermi level"}, "structure": {"cell": {"a": 6.206, "c": 3.296}, "sites": [["Nb", "2a", 0, 0, 0], ["Nb", "4h", 0.1784, 0.6784, 0.5], ["B", "4g", 0.3946, 0.8946, 0]], "relaxed_in": "r²SCAN", "starting_structure": "a calculated one from the Materials Project"}, "ground_state": {"method": "r²SCAN", "program": "dft", "energy_above_hull_meV_per_atom": 0, "magnetic_order": "none"}, "notes_on_the_results": {"notes": ["The same calculation in plain r²SCAN gives 187.45 eV. Part of that difference is the core's own, and alike in all of the element's crystals."]}, "run_times": {"this_property": ["HSE06 single point (10 atoms, 300 k-points): 70 s on 16 vCPUs (AMD EPYC).", "HSE06 ΔSCF core-level binding energy from a ground state and a spin-polarised core-hole run (40 atoms, 75 k-points): 22 min on 32 vCPUs (AMD EPYC).", "r²SCAN single point (10 atoms, 300 k-points): 5 s on 4 vCPUs (AMD EPYC).", "r²SCAN ΔSCF core-level binding energy from a ground state and a spin-polarised core-hole run (40 atoms, 75 k-points): 88 s on 16 vCPUs (AMD EPYC).", "Together these used 12 vCPU-hours."]}}